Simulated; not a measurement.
{"formula": "CsLuW2O8", "space_group": "P2/c", "property": "infrared spectrum", "method": {"name": "r²SCAN, from the harmonic vibrations at Γ and the Born charges", "program": "dft", "known_error": "In our tests of r²SCAN on 200 measured infrared and Raman lines of 41 crystals, half of the frequencies were within 1.6% and nine in ten within 7%, soft ones worst, but no intensity was compared with a measurement."}, "notes": ["By symmetry, the optical modes are 17Ag + 19Bg, seen in Raman spectra alone; and 16Au + 17Bu, seen in infrared spectra alone.", "Only a few kinds of bond are examined in naming a mode's motion, so it may also stretch others.", "The lines are at their harmonic, transverse frequencies. Stability away from Γ wasn't calculated. Intensities are areas, averaged over directions and for a mole of the formula as it's written. A relative one has the largest as 100, and is null where symmetry forbids the line. Brackets give the direction of the field that is absorbed. Only the main shares of the kinetic energy are given.", "The values leave out spin–orbit coupling.", "The remaining notes are on the crystal's structure and ground state.", "In a wide-gap oxide of Ti, V, Nb, Ta, Mo or W, the gap in r²SCAN is typically 0 to 15% below the measured edge of absorption, by our tests."], "values": {"infrared_active_lines": 33, "strongest_line_cm-1": 637, "its_intensity_km_per_mol": 1607, "total_intensity_km_per_mol": 9362, "highest_polar_longitudinal_frequency_cm-1": 978, "lines": [{"frequency_cm-1": 47, "symmetry": "Bg", "relative_intensity": null, "raman_active": true, "kinetic_energy": "Cs 98%"}, {"frequency_cm-1": 50, "symmetry": "Ag", "relative_intensity": null, "raman_active": true, "kinetic_energy": "Cs 97%"}, {"frequency_cm-1": 51, "symmetry": "Bu (⊥ b)", "relative_intensity": 0, "raman_active": false, "kinetic_energy": "Cs 83%"}, {"frequency_cm-1": 59, "symmetry": "Au (∥ b)", "relative_intensity": 1, "raman_active": false, "kinetic_energy": "Cs 83%"}, {"frequency_cm-1": 64, "symmetry": "Bu (⊥ b)", "relative_intensity": 3, "raman_active": false, "kinetic_energy": "Cs 82%"}, {"frequency_cm-1": 67, "symmetry": "Bg", "relative_intensity": null, "raman_active": true, "kinetic_energy": "W 72%, O 17%"}, {"frequency_cm-1": 69, "symmetry": "Ag", "relative_intensity": null, "raman_active": true, "kinetic_energy": "W 73%, O 20%"}, {"frequency_cm-1": 81, "symmetry": "Ag", "relative_intensity": null, "raman_active": true, "kinetic_energy": "W 82%, O 16%"}, {"frequency_cm-1": 93, "symmetry": "Bg", "relative_intensity": null, "raman_active": true, "kinetic_energy": "Cs 60%, Lu 26%"}, {"frequency_cm-1": 97, "symmetry": "Bg", "relative_intensity": null, "raman_active": true, "kinetic_energy": "Lu 54%, Cs 31%"}, {"frequency_cm-1": 101, "symmetry": "Bu (⊥ b)", "relative_intensity": 17, "raman_active": false, "kinetic_energy": "W 44%, Lu 33%, O 23%"}, {"frequency_cm-1": 108, "symmetry": "Au (∥ b)", "relative_intensity": 0, "raman_active": false, "kinetic_energy": "W 85%"}, {"frequency_cm-1": 122, "symmetry": "Bg", "relative_intensity": null, "raman_active": true, "kinetic_energy": "W 50%, Lu 25%, O 24%"}, {"frequency_cm-1": 123, "symmetry": "Ag", "relative_intensity": null, "raman_active": true, "kinetic_energy": "Lu 66%, O 23%"}, {"frequency_cm-1": 129, "symmetry": "Bu (⊥ b)", "relative_intensity": 2, "raman_active": false, "kinetic_energy": "W 52%, Lu 26%, O 22%"}, {"frequency_cm-1": 130, "symmetry": "Bu (⊥ b)", "relative_intensity": 0, "raman_active": false, "kinetic_energy": "Lu 52%, W 40%"}, {"frequency_cm-1": 141, "symmetry": "Au (∥ b)", "relative_intensity": 3, "raman_active": false, "kinetic_energy": "O 46%, Lu 31%, W 24%"}, {"frequency_cm-1": 142, "symmetry": "Ag", "relative_intensity": null, "raman_active": true, "kinetic_energy": "W 56%, O 36%"}, {"frequency_cm-1": 155, "symmetry": "Bg", "relative_intensity": null, "raman_active": true, "kinetic_energy": "Lu 47%, O 47%"}, {"frequency_cm-1": 161, "symmetry": "Bu (⊥ b)", "relative_intensity": 57, "raman_active": false, "kinetic_energy": "O 76%, Lu 20%"}, {"frequency_cm-1": 165, "symmetry": "Ag", "relative_intensity": null, "raman_active": true, "kinetic_energy": "O 60%, W 21%, Lu 19%"}, {"frequency_cm-1": 174, "symmetry": "Bg", "relative_intensity": null, "raman_active": true, "kinetic_energy": "W 46%, O 34%, Lu 19%"}, {"frequency_cm-1": 179, "symmetry": "Au (∥ b)", "relative_intensity": 3, "raman_active": false, "kinetic_energy": "W 56%, O 26%, Lu 18%"}, {"frequency_cm-1": 182, "symmetry": "Au (∥ b)", "relative_intensity": 5, "raman_active": false, "kinetic_energy": "O 91%"}, {"frequency_cm-1": 194, "symmetry": "Bg", "relative_intensity": null, "raman_active": true, "kinetic_energy": "O 60%, W 26%"}, {"frequency_cm-1": 199, "symmetry": "Au (∥ b)", "relative_intensity": 17, "raman_active": false, "kinetic_energy": "O 71%, Lu 17%"}, {"frequency_cm-1": 215, "symmetry": "Bu (⊥ b)", "relative_intensity": 1, "raman_active": false, "kinetic_energy": "O 94%"}, {"frequency_cm-1": 224, "symmetry": "Au (∥ b)", "relative_intensity": 0, "raman_active": false, "kinetic_energy": "O 88%"}, {"frequency_cm-1": 231, "symmetry": "Bg", "relative_intensity": null, "raman_active": true, "kinetic_energy": "O 74%, W 19%"}, {"frequency_cm-1": 232, "symmetry": "Ag", "relative_intensity": null, "raman_active": true, "kinetic_energy": "O 83%, W 16%"}, {"frequency_cm-1": 264, "symmetry": "Bu (⊥ b)", "relative_intensity": 0, "raman_active": false, "kinetic_energy": "O 89%"}, {"frequency_cm-1": 264, "symmetry": "Ag", "relative_intensity": null, "raman_active": true, "kinetic_energy": "O 97%"}, {"frequency_cm-1": 269, "symmetry": "Bu (⊥ b)", "relative_intensity": 26, "raman_active": false, "kinetic_energy": "O 90%"}, {"frequency_cm-1": 308, "symmetry": "Au (∥ b)", "relative_intensity": 2, "raman_active": false, "kinetic_energy": "O 99%"}, {"frequency_cm-1": 310, "symmetry": "Bg", "relative_intensity": null, "raman_active": true, "kinetic_energy": "O 89%"}, {"frequency_cm-1": 332, "symmetry": "Ag", "relative_intensity": null, "raman_active": true, "kinetic_energy": "O 95%"}, {"frequency_cm-1": 339, "symmetry": "Ag", "relative_intensity": null, "raman_active": true, "kinetic_energy": "O 98%"}, {"frequency_cm-1": 343, "symmetry": "Bg", "relative_intensity": null, "raman_active": true, "kinetic_energy": "O 95%"}, {"frequency_cm-1": 346, "symmetry": "Bu (⊥ b)", "relative_intensity": 16, "raman_active": false, "kinetic_energy": "O 93%"}, {"frequency_cm-1": 347, "symmetry": "Bg", "relative_intensity": null, "raman_active": true, "kinetic_energy": "O 83%, W 16%"}, {"frequency_cm-1": 360, "symmetry": "Au (∥ b)", "relative_intensity": 5, "raman_active": false, "kinetic_energy": "O 86%"}, {"frequency_cm-1": 381, "symmetry": "Ag", "relative_intensity": null, "raman_active": true, "kinetic_energy": "O 99%"}, {"frequency_cm-1": 390, "symmetry": "Bu (⊥ b)", "relative_intensity": 44, "raman_active": false, "kinetic_energy": "O 97%"}, {"frequency_cm-1": 405, "symmetry": "Au (∥ b)", "relative_intensity": 0, "raman_active": false, "kinetic_energy": "O 94%"}, {"frequency_cm-1": 405, "symmetry": "Bg", "relative_intensity": null, "raman_active": true, "kinetic_energy": "O 96%"}, {"frequency_cm-1": 407, "symmetry": "Bu (⊥ b)", "relative_intensity": 16, "raman_active": false, "kinetic_energy": "O 94%"}, {"frequency_cm-1": 419, "symmetry": "Bg", "relative_intensity": null, "raman_active": true, "kinetic_energy": "O 97%"}, {"frequency_cm-1": 424, "symmetry": "Ag", "relative_intensity": null, "raman_active": true, "kinetic_energy": "O 95%"}, {"frequency_cm-1": 442, "symmetry": "Au (∥ b)", "relative_intensity": 3, "raman_active": false, "kinetic_energy": "O 98%"}, {"frequency_cm-1": 478, "symmetry": "Bg", "relative_intensity": null, "raman_active": true, "kinetic_energy": "O 98%"}, {"frequency_cm-1": 483, "symmetry": "Bu (⊥ b)", "relative_intensity": 8, "raman_active": false, "kinetic_energy": "O 98%"}, {"frequency_cm-1": 485, "symmetry": "Ag", "relative_intensity": null, "raman_active": true, "kinetic_energy": "O 99%"}, {"frequency_cm-1": 525, "symmetry": "Au (∥ b)", "relative_intensity": 10, "raman_active": false, "kinetic_energy": "O 98%"}, {"frequency_cm-1": 605, "symmetry": "Au (∥ b)", "relative_intensity": 75, "raman_active": false, "kinetic_energy": "O 91%", "motion": "stretches W–O"}, {"frequency_cm-1": 635, "symmetry": "Ag", "relative_intensity": null, "raman_active": true, "kinetic_energy": "O 97%", "motion": "stretches W–O"}, {"frequency_cm-1": 637, "symmetry": "Bu (⊥ b)", "relative_intensity": 100, "raman_active": false, "kinetic_energy": "O 98%", "motion": "stretches W–O"}, {"frequency_cm-1": 667, "symmetry": "Bg", "relative_intensity": null, "raman_active": true, "kinetic_energy": "O 95%", "motion": "stretches W–O"}, {"frequency_cm-1": 686, "symmetry": "Bu (⊥ b)", "relative_intensity": 52, "raman_active": false, "kinetic_energy": "O 90%", "motion": "stretches W–O"}, {"frequency_cm-1": 720, "symmetry": "Ag", "relative_intensity": null, "raman_active": true, "kinetic_energy": "O 94%", "motion": "stretches W–O"}, {"frequency_cm-1": 769, "symmetry": "Bg", "relative_intensity": null, "raman_active": true, "kinetic_energy": "O 92%", "motion": "stretches W–O"}, {"frequency_cm-1": 799, "symmetry": "Au (∥ b)", "relative_intensity": 7, "raman_active": false, "kinetic_energy": "O 93%", "motion": "stretches W–O"}, {"frequency_cm-1": 818, "symmetry": "Bu (⊥ b)", "relative_intensity": 28, "raman_active": false, "kinetic_energy": "O 93%", "motion": "stretches W–O"}, {"frequency_cm-1": 838, "symmetry": "Ag", "relative_intensity": null, "raman_active": true, "kinetic_energy": "O 95%", "motion": "stretches W–O"}, {"frequency_cm-1": 843, "symmetry": "Au (∥ b)", "relative_intensity": 39, "raman_active": false, "kinetic_energy": "O 92%", "motion": "stretches W–O"}, {"frequency_cm-1": 845, "symmetry": "Bg", "relative_intensity": null, "raman_active": true, "kinetic_energy": "O 93%", "motion": "stretches W–O"}, {"frequency_cm-1": 943, "symmetry": "Bu (⊥ b)", "relative_intensity": 38, "raman_active": false, "kinetic_energy": "O 95%", "motion": "stretches W–O"}, {"frequency_cm-1": 948, "symmetry": "Au (∥ b)", "relative_intensity": 4, "raman_active": false, "kinetic_energy": "O 96%", "motion": "stretches W–O"}, {"frequency_cm-1": 961, "symmetry": "Bg", "relative_intensity": null, "raman_active": true, "kinetic_energy": "O 95%", "motion": "stretches W–O"}, {"frequency_cm-1": 981, "symmetry": "Ag", "relative_intensity": null, "raman_active": true, "kinetic_energy": "O 93%", "motion": "stretches W–O"}]}, "structure": {"cell": {"a": 9.58, "b": 5.103, "c": 7.36, "beta": 95.17}, "sites": [["Cs", "2e", 0, 0.0868, 0.25], ["Lu", "2f", 0.5, 0.0211, 0.25], ["W", "4g", 0.3121, 0.482, 0.4987], ["O", "4g", 0.145, 0.3913, 0.9573], ["O", "4g", 0.2959, 0.183, 0.6224], ["O", "4g", 0.3346, 0.3442, 0.2662], ["O", "4g", 0.4496, 0.2535, 0.9754]], "relaxed_in": "r²SCAN", "starting_structure": "a measured one from the Crystallography Open Database"}, "ground_state": {"method": "r²SCAN", "program": "dft", "energy_above_hull_meV_per_atom": 0, "magnetic_order": "none"}, "notes_on_the_results": {"notes": ["The Born charges, as means over directions and each element's atoms, are 1.52 for Cs, 3.90 for Lu, 5.31 for W and −2.00 for O. A line's dipole needn't follow from the mean Born charges, since their principal values run from 1.19 to 1.88 for Cs, from 2.61 to 5.09 for Lu, from 4.13 to 7.22 for W and from −4.76 to −0.61 for O."]}, "run_times": {"this_property": ["r²SCAN DFPT Γ-point phonons, permittivity and Born charges with their ground state (24 atoms, 32 k-points, further k-points of its own for the field's response): 63 s on 16 vCPUs (AMD EPYC)."]}}